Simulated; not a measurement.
{"material": "amorphous SiO₂/largely crystalline HfO₂ with an oxide layer of 75% Nb and 25% Y", "family": "dipole layers between amorphous silica and largely crystalline hafnia", "design": {"dopant": "Y", "codopant": "Nb", "share": 75}, "added_cations_1e14_per_cm2": {"Nb": 5.44, "Y": 1.81}, "method": "Learned potentials made this structure. NEP89 quenched the two films, and PET-MAD relaxed them, and then, with every mass set to 25 u, melted the middle of the stack at 5000 K, held it at 3200 K for 4.5 ps, cooled it to 1400 K in 9 ps and then to 100 K, and relaxed it. r²SCAN at 500 eV (PAW, Γ point, dipole correction) then relaxed it for up to 12 steps, towards 0.12 eV/Å. Atoms tagged 0 stayed where the potentials put them, and those tagged 2 moved as one body. The undoped stacks' and crystalline oxides' values were calculated beforehand in the DFT code, with the same PAW files. A threshold shift is the vacuum step of a blank, which is the same stack with a layer of HfO₂, less this stack's.", "check_against_measurements": "This method missed its check: for six elements, differences between mean shifts were 0.32 V off, where 0.25 was allowed and predicting no change gives 0.44. That supports a large change's direction, and not its size. The other quantities are unchecked. No measured shift was compared for Nb. Measured with Y alone, in other stacks: −0.14 V for 0.1 nm of its oxide, and −0.22 V for 0.7 nm (Zheng et al., IEEE Transactions on Electron Devices, 2022).", "limits": "There is no silicon channel, gate metal or fixed charge, and the layer was put at the interface by hand. The potentials have no explicit long-range electrostatics. PET-MAD's energies favour large dipoles more than r²SCAN's do, so it probably exaggerates differences between layers. The slab's free faces can set its gap. The melt's height is fixed by an assumed volume for each oxide, which the added thickness mostly repeats.", "note": "This is one small glass. Its step scatters from glass to glass by 0.6 to 1.2 V, depending on the layer, so only the mean of many is a prediction. A state's shares are as the DFT code divides it among the atoms, and another division would give other shares.", "zero_of_the_shifts": "The blank only adds HfO₂ to HfO₂, which should shift nothing, yet its vacuum step lies 0.26 ± 0.05 V from that of the stack with no layer, for an unknown cause. So the zero of these shifts is unsure by about that much, and those from the blank were mostly more negative than the measured ones. This layer's mean shift is negative from the blank and positive from the stack with no layer, so the calculation doesn't show which way it moves a threshold.", "threshold_shift_of_all_cells_V": {"mean": -0.268, "standard_error": 0.062, "cells": 126, "mean_from_the_stack_with_no_layer": 0.007}, "r2SCAN": {"vacuum_step_hafnia_less_silica_eV": -0.478, "slab_gap_eV": 3.121, "highest_filled_state_shares": {"O": 0.95, "Si": 0.0, "Hf": 0.05, "Y": 0.0, "Nb": 0.0}, "lowest_empty_state_shares": {"O": 0.34, "Si": 0.0, "Hf": 0.06, "Y": 0.01, "Nb": 0.59}, "threshold_shift_V": -0.438, "largest_force_left_eV_per_angstrom": 0.074, "dopants": {"Nb": {"effective_coordination_number": 4.66, "oxygen_bond_angstrom": 1.917, "share_of_its_oxygens_on_Si": 0.11, "share_of_its_oxygens_on_Hf": 0.78}, "Y": {"effective_coordination_number": 4.82, "oxygen_bond_angstrom": 2.255, "share_of_its_oxygens_on_Si": 0.4, "share_of_its_oxygens_on_Hf": 0.6}}, "Si_O_Si_bridges": 42, "oxygens_on_one_Si": 12, "O_O_bonds": 0}, "structure_from_the_learned_potentials": {"cell_angstrom": [10.5, 10.5, 30.0], "elements": "O O O O O O O O O O Si O O Si O Si O Si Si Si O O Si O Si Si O O O O O O O O O Si Si Si Si O O O O Si Si Si Si O O O O O O Si O Si Si Si O Si Si O O O Si O O O O O O O O O Hf O O Hf O O O O Hf Hf O Hf Hf O O O O O O O Hf Hf Hf O O O Hf O O O O Hf O O O O O Hf Hf O O O O Hf O O O Hf Hf O O Hf Hf O O O Hf O Hf O O Hf Hf O Hf O Hf O O O O O O O Y O O Nb O O O Y O O Nb Nb O O O O O Nb Nb O O Nb", "tags": "11111101011001100110110011000111111010000000110010101101010001010100000021221212222211112112111112211221111222121222221121212211222221111121221111111111111111111111111111", "positions_angstrom": [[0.055, 5.602, 13.718], [4.918, 9.49, 12.827], [9.317, 9.848, 10.804], [1.228, 0.415, 10.081], [10.464, 2.248, 11.345], [9.806, 5.389, 11.2], [4.453, 9.65, 6.864], [1.14, 3.13, 13.4], [8.537, 1.467, 6.415], [1.656, 6.339, 11.743], [3.169, 5.844, 11.834], [7.376, 3.233, 5.102], [0.946, 4.693, 7.104], [2.668, 2.923, 12.739], [5.871, 0.012, 10.641], [6.876, 3.673, 9.026], [5.668, 2.308, 6.627], [7.766, 3.767, 14.188], [1.28, 2.012, 10.353], [7.638, 4.477, 6.143], [7.513, 4.741, 10.061], [6.958, 2.129, 9.538], [7.037, 1.801, 5.888], [3.736, 7.984, 8.923], [1.007, 1.132, 18.324], [10.322, 10.241, 9.618], [4.227, 7.091, 6.516], [0.634, 2.072, 6.696], [2.06, 8.692, 6.997], [8.312, 7.332, 10.314], [3.376, 4.358, 12.521], [3.942, 5.866, 10.42], [10.028, 1.528, 14.257], [3.247, 1.939, 13.873], [9.935, 7.778, 12.304], [10.15, 5.696, 7.128], [8.748, 8.452, 11.42], [1.544, 3.213, 7.433], [5.978, 0.838, 9.275], [6.539, 0.26, 5.511], [0.088, 8.867, 8.83], [5.784, 6.479, 8.493], [7.687, 3.846, 7.641], [4.573, 2.698, 7.753], [5.914, 9.218, 11.629], [4.798, 7.03, 9.664], [0.469, 8.68, 7.248], [9.09, 5.178, 6.003], [5.566, 7.879, 10.775], [5.279, 3.87, 8.668], [6.779, 2.592, 14.79], [10.352, 9.984, 6.472], [2.582, 2.267, 11.283], [10.119, 2.499, 12.93], [9.738, 0.863, 8.602], [0.109, 6.289, 12.295], [5.798, 6.813, 6.886], [8.762, 5.796, 10.035], [4.536, 1.378, 8.709], [9.944, 0.983, 7.002], [3.575, 8.362, 7.334], [7.418, 8.914, 12.212], [6.461, 5.6, 6.057], [2.452, 0.416, 17.8], [6.073, 9.755, 6.727], [6.824, 4.937, 13.481], [9.519, 5.755, 8.621], [6.605, 8.215, 6.575], [3.15, 3.108, 7.093], [6.627, 10.364, 8.143], [1.504, 2.949, 9.021], [10.481, 7.232, 6.731], [4.639, 1.41, 23.08], [0.709, 7.519, 20.282], [1.137, 8.132, 24.47], [1.134, 9.386, 22.887], [9.742, 5.223, 21.162], [6.386, 5.547, 23.369], [4.913, 0.654, 16.179], [1.139, 6.66, 23.082], [6.385, 4.172, 24.84], [8.133, 9.388, 22.887], [9.886, 5.549, 23.37], [4.638, 2.88, 24.471], [4.535, 4.45, 15.074], [2.273, 3.941, 17.881], [5.29, 2.742, 16.218], [3.05, 8.265, 20.786], [8.136, 6.663, 23.08], [3.751, 3.553, 19.148], [2.898, 0.175, 21.212], [1.14, 4.134, 22.89], [9.922, 9.284, 16.635], [8.184, 5.218, 19.261], [10.195, 5.584, 15.665], [2.698, 6.808, 19.463], [1.255, 9.478, 20.794], [2.888, 1.732, 24.897], [2.886, 4.173, 24.848], [4.893, 6.078, 19.352], [8.072, 3.929, 20.804], [9.882, 1.734, 24.897], [2.888, 6.984, 24.898], [5.013, 0.522, 19.077], [3.501, 8.92, 16.121], [6.825, 6.734, 19.747], [8.605, 7.06, 15.212], [6.386, 9.424, 24.845], [8.137, 1.415, 23.071], [4.637, 6.662, 23.078], [3.014, 5.525, 21.125], [9.884, 0.298, 23.371], [4.6, 4.385, 20.66], [6.385, 6.981, 24.897], [9.886, 6.983, 24.896], [4.643, 9.387, 22.885], [4.634, 4.135, 22.889], [2.886, 0.298, 23.37], [6.287, 8.294, 20.833], [1.143, 5.369, 18.986], [1.136, 1.41, 23.087], [4.63, 9.585, 20.683], [4.638, 8.132, 24.47], [3.121, 2.678, 16.46], [2.887, 9.425, 24.839], [8.136, 2.882, 24.466], [1.421, 2.041, 15.34], [6.471, 5.348, 21.252], [8.137, 4.14, 22.884], [6.391, 1.731, 24.894], [8.136, 8.132, 24.471], [9.885, 4.175, 24.841], [6.389, 0.295, 23.369], [6.482, 0.279, 21.183], [9.872, 10.216, 21.359], [5.089, 6.073, 17.212], [8.114, 9.473, 20.773], [1.734, 10.499, 15.153], [1.136, 2.883, 24.474], [0.9, 4.013, 16.183], [2.887, 5.545, 23.374], [9.882, 9.425, 24.842], [8.657, 7.72, 19.903], [6.192, 2.968, 20.407], [9.675, 6.575, 17.545], [1.232, 2.578, 18.912], [5.551, 6.936, 15.375], [6.81, 7.213, 17.745], [8.602, 0.82, 16.215], [8.716, 3.287, 12.944], [0.488, 10.456, 19.226], [8.326, 8.04, 16.658], [8.536, 2.251, 19.876], [3.15, 5.859, 17.509], [1.065, 7.29, 15.526], [3.857, 10.304, 14.398], [7.418, 9.555, 16.077], [0.181, 1.377, 16.909], [4.082, 10.07, 17.582], [5.226, 5.757, 14.047], [6.892, 1.893, 17.459], [4.03, 6.71, 12.911], [7.875, 10.343, 18.963], [4.419, 8.591, 18.712], [1.799, 8.222, 18.077], [6.885, 1.452, 19.308], [10.027, 6.216, 19.521], [5.806, 4.306, 17.3], [8.668, 4.286, 15.404], [1.344, 8.81, 16.406]]}, "structure_after_r2SCAN": {"cell_angstrom": [10.5, 10.5, 30.0], "elements": "O O O O O O O O O O Si O O Si O Si O Si Si Si O O Si O Si Si O O O O O O O O O Si Si Si Si O O O O Si Si Si Si O O O O O O Si O Si Si Si O Si Si O O O Si O O O O O O O O O Hf O O Hf O O O O Hf Hf O Hf Hf O O O O O O O Hf Hf Hf O O O Hf O O O O Hf O O O O O Hf Hf O O O O Hf O O O Hf Hf O O Hf Hf O O O Hf O Hf O O Hf Hf O Hf O Hf O O O O O O O Y O O Nb O O O Y O O Nb Nb O O O O O Nb Nb O O Nb", "tags": "11111101011001100110110011000111111010000000110010101101010001010100000021221212222211112112111112211221111222121222221121212211222221111121221111111111111111111111111111", "positions_angstrom": [[0.307, 5.826, 13.723], [4.972, 9.531, 12.854], [9.293, 9.882, 10.771], [1.234, 0.429, 10.076], [10.58, 2.283, 11.434], [9.921, 5.474, 11.201], [4.453, 9.65, 6.864], [1.321, 3.254, 13.415], [8.537, 1.467, 6.415], [1.772, 6.526, 11.679], [3.26, 5.952, 11.815], [7.376, 3.233, 5.102], [0.946, 4.693, 7.104], [2.81, 3.013, 12.686], [5.897, 0.051, 10.658], [6.876, 3.673, 9.026], [5.668, 2.308, 6.627], [8.083, 4.137, 14.237], [1.335, 2.021, 10.381], [7.638, 4.477, 6.143], [7.567, 4.719, 10.07], [6.96, 2.128, 9.52], [7.037, 1.801, 5.888], [3.736, 7.984, 8.923], [1.386, 1.548, 18.391], [10.331, 10.251, 9.613], [4.227, 7.091, 6.516], [0.634, 2.072, 6.696], [2.06, 8.692, 6.997], [8.326, 7.326, 10.335], [3.388, 4.45, 12.383], [4.02, 5.901, 10.398], [10.19, 1.759, 14.394], [3.502, 2.188, 13.871], [10.004, 7.876, 12.259], [10.15, 5.696, 7.128], [8.767, 8.478, 11.406], [1.544, 3.213, 7.433], [5.978, 0.838, 9.275], [6.539, 0.26, 5.511], [0.088, 8.867, 8.83], [5.784, 6.479, 8.493], [7.687, 3.846, 7.641], [4.573, 2.698, 7.753], [5.944, 9.257, 11.64], [4.833, 7.073, 9.658], [0.469, 8.68, 7.248], [9.09, 5.178, 6.003], [5.606, 7.95, 10.74], [5.279, 3.87, 8.668], [7.092, 2.977, 14.828], [10.352, 9.984, 6.472], [2.663, 2.227, 11.292], [10.291, 2.638, 13.019], [9.738, 0.863, 8.602], [0.242, 6.42, 12.258], [5.798, 6.813, 6.886], [8.81, 5.796, 10.063], [4.536, 1.378, 8.709], [9.944, 0.983, 7.002], [3.575, 8.362, 7.334], [7.443, 8.925, 12.219], [6.461, 5.6, 6.057], [2.838, 0.862, 17.872], [6.073, 9.755, 6.727], [7.211, 5.355, 13.53], [9.519, 5.755, 8.621], [6.605, 8.215, 6.575], [3.15, 3.108, 7.093], [6.627, 10.364, 8.143], [1.504, 2.949, 9.021], [10.481, 7.232, 6.731], [5.036, 1.972, 23.145], [1.094, 8.013, 20.347], [1.534, 8.693, 24.534], [1.531, 9.947, 22.951], [10.113, 5.768, 21.22], [6.783, 6.108, 23.434], [5.263, 1.056, 16.157], [1.536, 7.221, 23.147], [6.782, 4.734, 24.904], [8.53, 9.949, 22.952], [10.283, 6.11, 23.434], [5.036, 3.441, 24.536], [4.853, 4.611, 14.773], [2.625, 4.387, 17.952], [5.592, 3.172, 16.199], [3.446, 8.788, 20.776], [8.533, 7.224, 23.144], [4.101, 4.059, 19.231], [3.286, 0.691, 21.264], [1.537, 4.695, 22.954], [10.27, 9.683, 16.676], [8.547, 5.742, 19.328], [10.52, 5.948, 15.685], [3.03, 7.253, 19.547], [1.652, 9.978, 20.878], [3.285, 2.294, 24.962], [3.283, 4.734, 24.913], [5.287, 6.543, 19.419], [8.453, 4.47, 20.878], [10.279, 2.295, 24.962], [3.285, 7.545, 24.962], [5.372, 1.001, 19.121], [3.831, 9.331, 16.212], [7.192, 7.27, 19.809], [8.943, 7.448, 15.232], [6.783, 9.985, 24.91], [8.534, 1.977, 23.136], [5.034, 7.223, 23.143], [3.4, 6.045, 21.206], [10.281, 0.859, 23.435], [4.982, 4.898, 20.729], [6.782, 7.542, 24.961], [10.283, 7.545, 24.96], [5.04, 9.948, 22.949], [5.031, 4.696, 22.953], [3.283, 0.859, 23.434], [6.686, 8.841, 20.887], [1.478, 5.806, 19.074], [1.533, 1.972, 23.151], [5.014, 10.101, 20.736], [5.035, 8.693, 24.534], [3.439, 3.1, 16.493], [3.284, 9.986, 24.903], [8.534, 3.443, 24.53], [1.749, 2.421, 15.421], [6.864, 5.891, 21.318], [8.534, 4.701, 22.948], [6.788, 2.292, 24.959], [8.533, 8.693, 24.535], [10.282, 4.736, 24.906], [6.786, 0.856, 23.434], [6.886, 0.831, 21.222], [10.267, 10.772, 21.414], [5.397, 6.65, 17.286], [8.522, 10.026, 20.813], [2.056, 10.873, 15.24], [1.534, 3.444, 24.538], [1.239, 4.411, 16.228], [3.284, 6.106, 23.439], [10.278, 9.986, 24.907], [9.036, 8.27, 19.908], [6.567, 3.499, 20.481], [10.041, 6.986, 17.568], [1.607, 3.0, 18.971], [5.693, 7.264, 15.361], [7.191, 7.652, 17.778], [8.931, 1.215, 16.328], [8.977, 3.553, 13.001], [0.861, 10.852, 19.262], [8.698, 8.434, 16.68], [8.895, 2.813, 19.898], [3.48, 6.312, 17.615], [1.404, 7.654, 15.528], [4.148, 10.6, 14.434], [7.762, 9.942, 16.132], [0.54, 1.785, 16.989], [4.48, 10.54, 17.617], [5.52, 6.069, 14.004], [7.168, 2.412, 17.521], [4.175, 6.786, 12.863], [8.268, 10.904, 18.997], [4.872, 9.05, 18.708], [2.139, 8.609, 18.102], [7.242, 1.993, 19.37], [10.385, 6.731, 19.561], [6.002, 4.85, 17.149], [9.001, 4.634, 15.456], [1.684, 9.174, 16.438]]}, "run_times": ["melt and quench of 2 cells with the learned potential PET-MAD, 64 runs (170 atoms): 3,307 to 7,091 s each on 4 vCPUs (AMD EPYC, Intel Xeon).", "r²SCAN relaxation, 127 runs (170 atoms): 112 to 1,051 s each on 16 vCPUs (AMD EPYC, Intel Xeon).", "HSE06 single point, 4 runs (170 atoms): 429 to 949 s each on 16 vCPUs (AMD EPYC, Intel Xeon)."]}